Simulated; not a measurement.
{"formula": "BaGeSi3O9", "space_group": "P-6c2", "property": "point defect", "of": {"defect": "Si on Ge's site"}, "method": {"name": "r²SCAN supercell at one k-point, searched from several starting structures in PBEsol, relaxed in VASP, given its energies by single points in our DFT code, corrected for its size, and set against HSE06's band edges", "program": "VASP 6.6.1 for the supercells' structures, with our DFT code for their energies, our DFT code for the band edges and the permittivity, and pydefect 0.10.1 for the correction", "known_error": "This sort of defect wasn't checked systematically, but donors' levels deeper than 0.1 eV were 0.4 eV from measured ones on average, and anion vacancies' 0.6 eV, and localised holes were up to 0.8 eV too deep; formation energies were 0.5 eV off for Schottky and Frenkel pairs, nearly all in halides, and a like calculation of neutral oxygen vacancies was 0.8 eV off. All those tests but the oxygen vacancies' had VASP's energies for the supercells, and not our DFT code's. The cells weren't relaxed again in our DFT code, which would usually change the energies only slightly. A capture's relaxation and emission peak are more sensitive to that."}, "notes": ["Charges from +2 to −2 were calculated, in a supercell of 84 atoms whose images lie 9.6 Å apart. There, at one mean-value k-point, away from Γ, VASP relaxed 14 defect structures with PBEsol, and then, with r²SCAN, the best at each charge that the defect held. A relaxation stops, often at its first step in the second functional, once it is predicted to gain under 4 meV more in the first or 8 meV in the second, and that gain is counted. One that runs out of steps may have up to 50 meV left. The size correction (after Kumagai and Oba) uses a static permittivity of 7.6 to 8.5 by axis.", "An electron that might trap itself beside it wasn't sought. Only the nearest neighbours are listed, so longer bonds may be left out. HSE06 often makes so wide a gap too narrow, by a few tenths of an eV or, in the widest, by over 2 eV, so levels may lie further from one edge or both than is given, and one just inside the true gap may be missed. The edges' error also passes into the formation energies of charged states, and of those with a shallow or localised carrier.", "The remaining notes are on the crystal's structure and ground state.", "The gap in r²SCAN is typically 20 to 30% too narrow, by our tests."], "values": {"host_band_gap_eV": 6.0, "stable_charges": [1, 0], "transition_levels": [{"charges": "+1/0", "above_valence_band_eV": 0.9, "below_conduction_band_eV": 5.1, "kind": "hole localised at the defect"}], "formation_energy_with_fermi_level_at_valence_band_top_eV": {"+1": -0.69, "0": 0.21}, "formation_energy_with_fermi_level_in_mid_gap_eV": 0.21, "growth_for_these_energies": {"favours_the_defect": "most", "chemical_potentials_from_elements_at_0_K_eV": {"Si": -3.31, "Ge": 0.0}, "in_equilibrium_with": ["solid SiO₂ from the Materials Project", "solid BaSi₂O₅ from the Materials Project"]}, "opposite_growth": {"chemical_potentials_from_elements_at_0_K_eV": {"Si": -3.62, "Ge": 0.0}, "in_equilibrium_with": ["solid BaGe₄O₉ from the Materials Project"], "adds_to_formation_energy_eV": 0.31}, "unpaired_electrons": {"+1": 1, "0": 0}, "capture_of_a_carrier": {"charge_before": 1, "captures": "electron", "zero_phonon_line_eV": 5.1, "relaxation_energy_eV": 1.29, "mean_phonon_energy_meV": 87, "huang_rhys_factor": 14.8, "classical_barrier_to_nonradiative_capture_eV": 2.83, "emission_peak_if_radiative_eV": 3.81, "emission_width_at_300_K_eV": 0.81}}, "structure": {"cell": {"a": 6.599, "c": 9.572}, "sites": [["Ba", "2a", 0, 0, 0], ["Ge", "2c", "1/3", "2/3", 0], ["Si", "6k", 0.4529, 0.039, 0.25], ["O", "6k", 0.4075, 0.2635, 0.25], ["O", "12l", 0.1013, 0.4281, 0.1097]], "relaxed_in": "r²SCAN", "starting_structure": "a calculated one from the Materials Cloud three-dimensional crystals database, as copied in the data set Massive Atomic Diversity"}, "ground_state": {"method": "r²SCAN", "program": "our DFT code", "energy_above_hull_meV_per_atom": 0, "magnetic_order": "none"}, "notes_on_the_results": {"notes": ["Aligned by the mean electrostatic potential, HSE06's valence-band top lies 0.86 eV below r²SCAN's, and its conduction-band bottom 0.33 eV above r²SCAN's, whose gap is 4.80 eV with the supercell's settings. Unless it is said below, a deep level stays put while those edges move, so its depth changes by that edge's shift.", "The formation energies and levels are from single points in our DFT code with r²SCAN, at the same k-point, on the structures that VASP relaxed: the perfect cell's and the defect's at a charge of 0, and also as the trapped hole distorts it. The elements' energies are our DFT code's too, as the chemical potentials are. The structures, the spins, the orbitals that decide which states count and the relaxation that follows a capture are VASP's. So are r²SCAN's own gap and band edges above, and the energy by which the perfect crystal traps a carrier, which therefore compares only roughly with the energies here.", "At the level (+1/0) the hole is localised on a single O (one with 1 Ba and 2 Si neighbours). Its energy is taken from the orbital that it empties, in the distorted cell with that orbital filled, since r²SCAN would spread it out, and moves with the valence-band top from r²SCAN to HSE06.", "At a charge of 0, it has 6 O at 1.78 Å, where Ge had 6 O at 1.87 Å. At a charge of +1 the defect has the localised hole. 68% of its orbital is on one O, with 19% in all on two more O nearby. The first O's 2 bonds to Si, of 1.61 to 1.78 Å, lengthen by between 0.08 and 0.12 Å, and its bond to Ba, of 2.79 Å, lengthens by 0.17 Å.", "At a charge of +1 the defect can capture an electron from the conduction-band bottom, which frees 5.10 eV. The atoms then move, by 2.4 amu^½ Å in mass-weighted distance, and give 1.29 eV to phonons, so the emission peaks at 3.81 eV. Of that relaxation, 0.44 eV is the correction for the cell's size, mostly for the ions' polarisation beyond it. The motion and its forces are only those within the cell. By the forces that set off that motion, the phonons' mean energy is 87 meV, and so the Huang–Rhys factor is 15. That makes the band 0.79 eV wide at half its height in the cold, and 0.81 eV at 300 K. The two states' parabolas cross 2.8 eV up, which is the classical barrier to capture without light. Any error in HSE06's gap passes into these energies. Stiff modes rule the phonons' mean energy, so the Huang–Rhys factor is a lower bound. The electron is taken from its band's edge, though by this method it first traps itself in this crystal, by perhaps 0.18 eV, which would lower the zero-phonon line by as much. In our tests in GaN, this method's emission peaks were 0.15 to 0.9 eV too low.", "By this method a hole also traps itself in the perfect crystal, by 0.69 eV, so no more than the rest of its depth binds it to the defect.", "O₂ is taken as no richer than at 1000 K and 1 bar, and all else is at 0 K. With the Fermi level less than 0.69 eV above the valence-band top its energy is below zero, so it would form until it had pushed the Fermi level back."]}, "run_times": {"this_property": ["Our DFT code, r²SCAN single point, 4 runs: from 13 s (28 atoms, 48 k-points) to 27 s (84 atoms, 1 k-point) on 4 vCPUs, summing to 83 s.", "Our DFT code, HSE06 single point with band energies (28 atoms, 18 k-points, bands at 1 k-point): 77 s on 16 vCPUs (AMD EPYC).", "Our DFT code, r²SCAN single point with band energies, 2 runs (28 atoms, 75 k-points): 19 s (bands at 4 k-points) and 40 s (bands at 13 k-points) on 4 vCPUs.", "Our DFT code, r²SCAN DFPT Γ-point phonons, permittivity and Born charges with their ground state (28 atoms, 48 k-points, further k-points of its own for the field's response): 85 s on 16 vCPUs (AMD EPYC).", "pydefect, finite-size charge corrections, 15 runs: 2 to 4 s each on 4 vCPUs, summing to 41 s.", "Its runs, timed or not, include those on the perfect crystal, and any on an element, but not those behind its hull of competing phases."]}}